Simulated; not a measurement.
{"formula": "C10H8BrNO2", "space_group": "P-1", "property": "relaxed structure and formation energy", "method": {"name": "r²SCAN+rVV10", "program": "dft", "known_error": "On molecular and organic crystals with hydrogen in our tests, none with a Hubbard U, it put 14 formation energies 0.1 eV per atom below their measured enthalpies, and made volumes 5% too small, on average. Its competing phases and elements may have used any of our builds. Put on one zero, their energies agreed within 0.13 meV per atom in nine of ten, but about one magnetic run in fifty ended in another state."}, "notes": ["The hull is built from a list of measured and predicted phases of these elements, in the same method. Most of those were relaxed by a learned potential and then loosely by DFT, which in a few left the potential's cell as it was.", "The formation energy leaves out zero-point energy, which matters with so much hydrogen, and in our tests those of compounds rich in N–H bonds lay 0.06 to 0.19 eV per atom below their measured enthalpies.", "The cohesive energy is relative to free atoms, and not to free molecules.", "An organic compound can lie far above the hull and still keep, since its bonds change only over high barriers.", "The groups are judged by their atoms' distances, and leave out bonds to metals.", "A label such as C1 counts that element's sites, in the structure's order.", "The formation energy is relative to graphite, H₂ molecules, O₂ molecules, N₂ molecules and solid Br₂.", "Our list of phases has no other structure of this formula, so none was compared.", "In a crystal of molecules, the gap in r²SCAN+rVV10 was typically 35 to 45% narrower than by G₀W₀ in our tests."], "values": {"formation_energy_eV_per_atom": -0.211, "energy_above_hull_meV_per_atom": 243, "cohesive_energy_eV_per_atom": 5.11, "band_gap_eV": 3.02, "gap_is_direct": false, "least_direct_gap_eV": 3.03, "density_g_per_cm3": 1.86, "volume_Å3_per_atom": 10.33, "magnetic_order": "none", "covalent_groups_of_non_metals_per_formula_unit": {"C10H8BrNO2": 1}, "dimensions_of_bonding": 0, "is_polar": false, "nearest_neighbours_Å": {"H–N": 1.01, "H–O": 1.01, "C–H": 1.08, "C–O": 1.23, "C–C": 1.37, "C–N": 1.37, "C–Br": 1.91}, "neighbours": {"C1": "2 H at 1.09 and 1.10 Å (104° apart) and 2 C at 1.48 and 1.50 Å (C–C–C 116°)", "C2, C6 and C8": "1 H at 1.08 Å and 2 C at 1.38 to 1.40 Å (C–C–C 117 to 120°)", "C3 and C5": "3 C at 1.37 to 1.48 Å", "C4": "1 N at 1.37 Å and 2 C at 1.39 and 1.42 Å", "C7": "2 O at 1.23 and 1.31 Å (123° apart) and 1 C at 1.50 Å", "C9": "1 H at 1.08 Å, 1 N at 1.37 Å and 1 C at 1.37 Å (N–C–C 110°)", "C10": "2 C at 1.38 and 1.40 Å (124° apart) and 1 Br at 1.91 Å", "H1, H2, H3, H4, H6 and H7": "1 C at 1.08 to 1.10 Å", "H5": "1 N at 1.01 Å, facing 1 O at 2.09 Å (N–H···O 157°)", "H8": "1 O at 1.01 Å, facing 1 O at 1.61 Å (O–H···O 176°)", "O1": "1 H at 1.01 Å and 1 C at 1.31 Å", "O2": "1 C at 1.23 Å", "N": "1 H at 1.01 Å and 2 C at 1.37 Å (C–N–C 109°)", "Br": "1 C at 1.91 Å"}, "lowest_mixture_of_other_formulas": [{"formula": "C", "share_of_atoms": 0.455}, {"formula": "H2O", "space_group": "R-3", "share_of_atoms": 0.273, "formation_energy_eV_per_atom": -1.067, "structure_is_from": "the Materials Project"}, {"formula": "NH4Br", "space_group": "P-43m", "share_of_atoms": 0.273, "formation_energy_eV_per_atom": -0.6, "structure_is_from": "the Materials Project"}], "energy_above_that_mixture_meV_per_atom": 243}, "measured": ["Measured at an unlisted temperature: a = 5.645 Å, b = 9.713 Å, c = 10.019 Å, α = 116.02°, β = 92.67° and γ = 100.12° (Acta Crystallographica B, 1996; COD 2101508). The relaxed volume is 5.6% smaller. In the measured cell, the relaxed fractional coordinates put every atom but H within 0.13 Å of its measured place, and every H within 0.26 Å. A measured place of H is often rough, above all where it was found with X-rays, which hardly see H and put it too near the atom that it is bonded to.", "Measured: volume 10.94 Å³/atom (diffraction)."], "structure": {"cell": {"a": 5.573, "b": 9.665, "c": 9.687, "alpha": 116.5, "beta": 92.76, "gamma": 100.35}, "sites": [["C", "2i", 0.0261, 0.2775, 0.2109], ["C", "2i", 0.0203, 0.1866, 0.732], ["C", "2i", 0.0444, 0.4417, 0.7278], ["C", "2i", 0.0557, 0.6722, 0.2234], ["C", "2i", 0.0736, 0.4285, 0.201], ["C", "2i", 0.1958, 0.156, 0.6321], ["C", "2i", 0.2048, 0.8419, 0.8879], ["C", "2i", 0.2193, 0.4086, 0.625], ["C", "2i", 0.2367, 0.4685, 0.116], ["C", "2i", 0.2869, 0.2654, 0.5791], ["H", "2i", 0.0114, 0.2965, 0.3305], ["H", "2i", 0.0557, 0.8984, 0.2285], ["H", "2i", 0.1791, 0.218, 0.1788], ["H", "2i", 0.2591, 0.047, 0.593], ["H", "2i", 0.3038, 0.6636, 0.0647], ["H", "2i", 0.2986, 0.4916, 0.5836], ["H", "2i", 0.3578, 0.4007, 0.0446], ["H", "2i", 0.391, 0.0513, 0.9403], ["O", "2i", 0.2292, 0.976, 0.88], ["O", "2i", 0.3576, 0.8184, 0.9666], ["N", "2i", 0.2279, 0.6146, 0.13], ["Br", "2i", 0.4846, 0.7916, 0.5669]], "relaxed_in": "r²SCAN+rVV10", "before_relaxation": {"source": "a measured one from the Crystallography Open Database", "space_group": "P-1", "cell": {"a": 5.645, "b": 9.713, "c": 10.019, "alpha": 116.02, "beta": 92.67, "gamma": 100.12}, "sites": [["C", "2i", 0.017, 0.2754, 0.2104], ["C", "2i", 0.0202, 0.191, 0.7325], ["C", "2i", 0.0478, 0.4447, 0.7312], ["C", "2i", 0.0518, 0.6675, 0.2226], ["C", "2i", 0.0668, 0.4245, 0.1992], ["C", "2i", 0.1918, 0.1606, 0.6359], ["C", "2i", 0.2083, 0.8413, 0.8854], ["C", "2i", 0.2194, 0.4112, 0.6315], ["C", "2i", 0.2263, 0.4644, 0.1192], ["C", "2i", 0.2828, 0.2694, 0.586], ["H", "2i", 0.0217, 0.2999, 0.3171], ["H", "2i", 0.0486, 0.8848, 0.2334], ["H", "2i", 0.1583, 0.2291, 0.1879], ["H", "2i", 0.2363, 0.0586, 0.5992], ["H", "2i", 0.294, 0.6625, 0.0805], ["H", "2i", 0.2957, 0.4869, 0.5964], ["H", "2i", 0.3312, 0.4065, 0.0541], ["H", "2i", 0.3647, 0.0327, 0.9156], ["O", "2i", 0.2373, 0.9724, 0.8741], ["O", "2i", 0.3525, 0.8191, 0.9642], ["N", "2i", 0.2224, 0.61, 0.132], ["Br", "2i", 0.4914, 0.7859, 0.5542]]}}, "notes_on_the_results": {"notes": ["DFT reaches this structure both by itself and after a learned potential has taken the relaxation's first steps. No distortion of lower symmetry was looked for, except any that an order of spins or orbitals brings, so the crystal may be unstable against one.", "Its volume ends 6% smaller than in the measured structure from which it began. The calculation leaves out thermal and zero-point expansion.", "The strongest bonds, judged by their lengths, form separate C₁₀H₈O₂NBr groups, and the shortest contact between those is H–O at 1.61 Å. Between atoms other than H it is O–O at 2.62 Å.", "No moments survive from a start with parallel spins.", "The band gap is indirect, from the zone-boundary point k = (0.5, 0, −0.5) to a point near k = (0.41, 0.3, −0.59). At their nearest, the two edges' k-points lie 0.21 Å⁻¹ apart. The least direct gap lies at the zone-boundary point k = (0.5, 0, −0.5). Here k is in the reciprocal axes of the conventional cell."]}, "run_times": {"relaxation_and_ground_state": ["The learned potential PET-MAD, first guess at the structure, which DFT may not use (44 atoms): 35 s on 4 vCPUs (AMD EPYC).", "r²SCAN+rVV10 single point, 2 runs (44 atoms, 24 k-points, spin-polarised): 13 s each on 16 vCPUs (AMD EPYC).", "r²SCAN+rVV10 relaxation, 3 runs (44 atoms): from 16 s (96 k-points, 2 steps) to 37 s (24 k-points, 16 steps) on 16 vCPUs (AMD EPYC), summing to 72 s.", "r²SCAN+rVV10 single point with band energies, 2 runs (44 atoms, 36 k-points): 12 s (bands at 23 k-points) and 16 s (bands at 69 k-points) on 16 vCPUs (AMD EPYC).", "Together these used 36 vCPU-minutes."]}}